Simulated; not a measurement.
{"formula": "Cu2O2F", "space_group": "I4/mmm", "property": "plasma frequency and Fermi velocity", "method": {"name": "r²SCAN", "program": "The DFT code and BoltzTraP2 26.3.1", "known_error": "In our tests on 28 metals, its plasma frequencies missed the measured ones by 13% in the median and were mostly too high, most of all in the magnets Fe and FeSn, at 1.7 and 2.6 times the measured."}, "notes": ["BoltzTraP2 interpolated the bands from 268 irreducible k-points. The sums over the Fermi surface are at 300 K, without spin–orbit coupling, averaged over magnetic domains. The plasma frequency is Drude's, unscreened. All electrons are taken to have one mean free path λ, which isn't calculated. Correlations that make electrons heavier are left out.", "These are the figures of the magnetic order that is given, and can change much with that order.", "The remaining notes are on the crystal's structure and ground state.", "Without a U, r²SCAN can turn an insulating oxide or halide with moments into a metal.", "r²SCAN can give a metal moments that are too large, or that the real one lacks, and can choose the wrong order."], "caution": "The crystal's structure or ground state is in some doubt; see the notes after the results.", "structure": {"cell": {"a": 3.751, "c": 9.649}, "sites": [["Cu", "4e", 0, 0, 0.1992], ["O", "4d", 0, 0.5, 0.25], ["F", "2a", 0, 0, 0]], "relaxed_in": "r²SCAN", "starting_structure": "a calculated one from the Alexandria database"}, "values": {"plasma_frequency_eV": 1.88, "rms_fermi_velocity_1e5_m_per_s": 2.37, "resistivity_times_mean_free_path_1e-16_ohm_m2": 35.1, "lowest_plasma_frequency_eV": 1.71, "highest_plasma_frequency_eV": 1.95, "resistivity_times_mean_free_path_along_best_axis_1e-16_ohm_m2": 33.7, "resistivity_times_mean_free_path_along_worst_axis_1e-16_ohm_m2": 38.4}, "ground_state": {"method": "r²SCAN", "program": "dft", "energy_above_hull_meV_per_atom": 162, "magnetic_order": "antiferromagnetic"}, "notes_on_the_results": {"notes": ["The plasma frequency is 1.95 eV in the ab plane and 1.71 along c, with a root mean square of 1.88. On their own k-mesh, these sums have 0.33 states per eV and atom at the Fermi level.", "The resistivity times λ is 33.7 × 10⁻¹⁶ Ω m² in the ab plane and 38.4 along c, with a harmonic mean of 35.1.", "The remaining notes are on the crystal's structure and ground state.", "In its magnetic order, a distortion strains the crystal by up to 0.3%, which is averaged out in the structure that is given."]}, "run_times": {"this_property": ["r²SCAN single point with band energies, 3 runs (10 atoms, 800 k-points, spin-polarised): from 11 s (bands at 100 k-points) to 26 s (bands at 268 k-points) on 16 vCPUs (Intel Xeon), summing to 61 s.", "BoltzTraP2, band interpolation and Boltzmann transport, 2 runs (10 atoms, 10 bands): 5 s (100 irreducible k-points) and 5 s (268 irreducible k-points) on 4 vCPUs (AMD EPYC).", "Together these used 17 vCPU-minutes."]}}